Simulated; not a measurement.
{"formula": "TaTe3", "space_group": "Cmcm", "property": "Bader charges", "method": {"name": "r²SCAN+rVV10, with Bader's analysis of the density", "program": "our DFT code", "known_error": "In our tests on over 100 crystals, our DFT code's and VASP's mean charges of an element differed by 0.01 e in the median, and by about 0.3 e at most, in perchlorates, where our DFT code's match a calculation with all the electrons."}, "notes": ["A Bader charge is not an oxidation state: in a salt it's usually smaller, and in an alloy it also counts how the atoms share the space.", "Our own script averages the atoms' charges, and gives any maximum of the density on a bond between two like atoms of a non-metal or metalloid to those atoms.", "Electrons between the atoms, as in an electride, count as an atom's unless the density has a maximum there.", "The values leave out spin–orbit coupling."], "caution": "The crystal's structure or ground state is in some doubt; see the notes after the results.", "values": {"mean_charges_e": {"Ta": 1.34, "Te": -0.45}, "mean_basin_volumes_Å3": {"Ta": 15.1, "Te": 30.8}}, "structure": {"cell": {"a": 3.641, "b": 13.544, "c": 8.717}, "sites": [["Ta", "4c", 0, 0.2378, 0.25], ["Te", "4c", 0, 0.5817, 0.25], ["Te", "8f", 0, 0.1491, 0.5663]], "relaxed_in": "r²SCAN+rVV10", "starting_structure": "a calculated one from the Alexandria database"}, "ground_state": {"method": "r²SCAN+rVV10", "program": "our DFT code", "energy_above_hull_meV_per_atom": 15, "magnetic_order": "none"}, "notes_on_the_results": {"notes": ["The remaining notes are on the crystal's structure and ground state.", "Another structure of this formula, one built by analogy with a form of TaSe₃, in space group P2_1/m, lies 13 meV per atom below the crystal."]}, "run_times": {"this_property": ["Our DFT code, r²SCAN+rVV10 single point with Bader charges (8 atoms, 450 k-points): 13 s on 16 vCPUs (AMD EPYC)."]}}